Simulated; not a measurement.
{"material": "Rh₃Se₈ on Ge(001)", "family": "metallic compounds on silicon and germanium", "design": {"semiconductor": "Ge", "face": "(001)", "contact": "Rh3Se8"}, "name": "Rh₃Se₈ on Ge(001)", "semiconductor": "Ge", "semiconductor_face": "(001)", "contact": "Rh3Se8", "contact_structure": "relaxed from COD 9008145", "contact_space_group": "R-3", "spin": "none, so any magnetic order is left out", "terminating_element": null, "segregated_element": null, "method": "Periodic cells of alternating semiconductor and contact, each with two interfaces and its own orientation of the contact, which takes the strain. The learned potential PET-MAD chose each cell's endings and arrangement. Our DFT code then relaxed all but the semiconductor's middle in r²SCAN (PAW, 480 eV). A barrier joins r²SCAN's Fermi level to the bulk's HSE06 band edges through the electrostatic potential in that middle, with spin–orbit coupling in the valence edge. It and the interface energy are means of the cell's two interfaces. The interface energy is against the bulk semiconductor and the strained contact, whose strain energy is the learned potential's, at the chemical potentials given, which are in the middle of any range that is left free, and against the pure element for any added atoms. That with no reservoir has each cell at the potentials that favour it least, of those that the two crystals allow. A relaxation has settled once its forces are under 0.12 eV/Å and the next step promises under 0.03 eV, or once they are under 0.35 eV/Å and two steps have gained under 0.03 eV.", "check_against_measurements": {"summary": "This method failed its comparison with measurements on such contacts. Against published barriers of 12 compound contacts on Si and Ge, half of them sputtered nitrides and most with one reading, it was 0.30 eV off (root mean square). The difference between two contacts was 0.36 eV off, which is worse than the 0.26 eV of predicting none, and had the right sign in only 7 of 18 pairs that differ by 0.2 eV or more. Three of the nitrides, including the worst miss, had an amorphous layer at the interface, which the calculation lacks, but it fails without them too. SiGe and interface energies are unchecked. So these values are this method's, and aren't known to be a real contact's.", "properties": {}}, "known_limit": "In the comparison with measurements, six of the seven contacts on Ge whose electron barriers were calculated under 0.35 eV measure 0.49 to 0.60 eV. So a low calculated electron barrier on Ge, or a high one for holes, is probably not a real contact's.", "notes": ["every interface is clean and at 0 K; the search lets the outer 3 to 4 Å of each crystal mix, which for a reactive metal can take up most or all of the contact, as that may be only 11 Å thick", "the search is short and can miss the lowest arrangement, and the barriers have no image lowering or band bending", "the k-mesh is shifted to leave out the zone's centre, so states at a band's very edge aren't sampled; a negative barrier means that the Fermi level lies in the band, and its size is rough", "VASP supplied the band edges' small steps from the k-mesh to the true extrema, and the spin–orbit shift"], "caution": "Some of these results are doubtful; see the notes after them.", "electron_barrier_eV": 0.53, "hole_barrier_eV": 0.13, "hse06_band_gap_eV": 0.65, "interface_energy_J_per_m2": 0.56, "interface_energy_with_no_reservoir_J_per_m2": 0.71, "values_are": "means over the cells", "cells_without_a_result": 0, "barrier_standard_error_eV": 0.08, "barrier_standard_error_is": "from these cells' scatter", "chemical_potentials_against_the_elements_eV": {"Ge": 0.0, "Rh": -0.84, "Se": -0.31}, "cells": [{"contact_face": "(01-12)", "contact_strains_percent": [-0.0, -6.3], "area_angstrom2": 96.6, "formula": "Ge109Rh20Se53", "electron_barrier_eV": 0.48, "hole_barrier_eV": 0.18, "interface_energy_J_per_m2": 0.53, "rough_electron_barriers_at_the_semiconductors_upper_and_lower_faces_from_the_field_in_its_middle_eV": [0.55, 0.41], "k_mesh": [4, 2, 1], "largest_force_eV_per_angstrom": 0.053, "relaxation_settled": true, "thickest_mixed_layer_angstrom": 2.1, "contact_atoms": 73, "contact_atoms_over_3.6_angstrom_from_the_semiconductors": 51, "structure_from_the_learned_potential": {"lattice_angstrom": [[8.027, 0.0, 0.0], [0.0, 12.04, 0.0], [-0.433, 4.881, 41.215]], "species": ["Se", "Se", "Rh", "Rh", "Se", "Rh", "Rh", "Se", "Se", "Se", "Se", "Se", "Se", "Se", "Ge", "Se", "Rh", "Rh", "Se", "Ge", "Se", "Ge", "Ge", "Ge", "Ge", "Se", "Ge", "Ge", "Ge", "Ge", "Ge", "Ge", "Ge", "Ge", "Ge", "Ge", "Ge", "Ge", "Ge", "Ge", "Ge", "Ge", "Ge", "Ge", "Ge", "Ge", "Ge", "Ge", "Ge", "Ge", "Ge", "Ge", "Ge", "Ge", "Ge", "Ge", "Ge", "Ge", "Ge", "Ge", "Ge", "Ge", "Ge", "Ge", "Ge", "Ge", "Ge", "Ge", "Ge", "Ge", "Ge", "Ge", "Ge", "Ge", "Ge", "Ge", "Ge", "Ge", "Ge", "Ge", "Ge", "Ge", "Ge", "Ge", "Ge", "Ge", "Ge", "Ge", "Ge", "Ge", "Ge", "Ge", "Ge", "Ge", "Ge", "Ge", "Ge", "Ge", "Ge", "Ge", "Ge", "Ge", "Ge", "Ge", "Ge", "Ge", "Ge", "Ge", "Ge", "Ge", "Ge", "Ge", "Ge", "Ge", "Ge", "Ge", "Ge", "Ge", "Ge", "Ge", "Ge", "Ge", "Ge", "Se", "Ge", "Ge", "Ge", "Ge", "Ge", "Se", "Ge", "Se", "Rh", "Rh", "Se", "Se", "Se", "Se", "Se", "Se", "Se", "Se", "Se", "Rh", "Rh", "Se", "Rh", "Rh", "Se", "Se", "Se", "Se", "Se", "Se", "Rh", "Rh", "Se", "Se", "Se", "Se", "Se", "Se", "Se", "Se", "Rh", "Rh", "Rh", "Rh", "Se", "Se", "Se", "Se", "Se", "Se", "Se", "Se", "Rh", "Rh", "Se", "Se", "Se", "Se"], "cartesian_positions_angstrom": [[0.29, 3.792, -18.016], [0.304, 9.839, -17.986], [0.175, 1.49, -17.159], [4.16, 1.49, -17.127], [5.178, 3.691, -17.044], [0.23, 7.528, -17.001], [4.249, 7.393, -16.968], [5.171, 9.776, -16.945], [3.274, 11.264, -16.822], [3.277, 5.085, -16.772], [0.15, 5.208, -16.062], [0.026, 11.327, -16.056], [2.285, 8.303, -15.813], [2.132, 2.017, -15.685], [5.314, 6.722, -14.826], [7.119, 8.312, -14.753], [2.024, 11.77, -14.7], [2.027, 4.509, -14.573], [6.048, 0.522, -14.075], [2.094, 6.843, -13.948], [5.954, 4.414, -13.897], [3.861, 12.043, -13.097], [0.248, 0.074, -13.005], [3.732, 3.995, -12.871], [0.282, 4.095, -12.854], [4.155, 7.738, -12.734], [0.292, 7.923, -12.674], [0.104, 10.103, -11.502], [0.064, 2.017, -11.481], [3.962, 1.929, -11.481], [4.066, 10.16, -11.428], [7.948, 5.956, -11.278], [3.956, 5.812, -11.187], [6.028, 2.003, -10.103], [6.112, 10.01, -10.048], [2.013, 2.054, -9.981], [2.044, 10.071, -9.987], [1.92, 6.076, -9.854], [5.991, 5.97, -9.851], [6.046, 12.047, -8.623], [2.022, 0.044, -8.555], [6.023, 8.046, -8.536], [6.018, 3.928, -8.522], [2.003, 4.025, -8.502], [2.008, 8.101, -8.498], [4.043, 0.009, -7.149], [8.031, 12.044, -7.14], [4.022, 8.054, -7.095], [4.015, 3.996, -7.093], [8.022, 3.987, -7.092], [8.021, 8.05, -7.092], [4.016, 1.992, -5.681], [4.019, 6.023, -5.687], [4.02, 10.061, -5.684], [0.0, 1.988, -5.677], [-0.004, 6.017, -5.688], [-0.005, 10.056, -5.681], [6.02, 10.033, -4.257], [6.02, 2.007, -4.257], [6.02, 6.02, -4.257], [2.007, 10.033, -4.257], [2.007, 2.007, -4.257], [2.007, 6.02, -4.257], [6.02, 12.04, -2.838], [6.02, 4.013, -2.838], [6.02, 8.027, -2.838], [2.007, 12.04, -2.838], [2.007, 4.013, -2.838], [2.007, 8.027, -2.838], [0.0, 8.027, -1.419], [0.0, 0.0, -1.419], [0.0, 4.013, -1.419], [4.013, 8.027, -1.419], [4.013, 0.0, -1.419], [4.013, 4.013, -1.419], [0.0, 10.033, 0.0], [0.0, 2.007, 0.0], [0.0, 6.02, 0.0], [4.013, 10.033, 0.0], [4.013, 2.007, 0.0], [4.013, 6.02, 0.0], [2.007, 6.02, 1.419], [2.007, 10.033, 1.419], [2.007, 2.007, 1.419], [6.02, 6.02, 1.419], [6.02, 10.033, 1.419], [6.02, 2.007, 1.419], [2.007, 8.027, 2.838], [2.007, 12.04, 2.838], [2.007, 4.013, 2.838], [6.02, 8.027, 2.838], [6.02, 12.04, 2.838], [6.02, 4.013, 2.838], [4.013, 4.013, 4.257], [4.013, 8.027, 4.257], [4.013, 0.0, 4.257], [8.027, 4.013, 4.257], [8.027, 8.027, 4.257], [8.027, 0.0, 4.257], [3.995, 6.009, 5.663], [4.014, 10.046, 5.688], [3.991, 2.002, 5.716], [8.038, 6.009, 5.654], [8.023, 10.05, 5.677], [8.025, 2.001, 5.711], [6.022, 5.987, 7.03], [1.997, 5.998, 7.1], [6.026, 10.029, 7.107], [1.997, 10.098, 7.109], [6.008, 1.975, 7.139], [1.988, 1.998, 7.196], [2.014, 8.049, 8.431], [6.116, 7.964, 8.434], [6.036, 4.03, 8.502], [1.951, 4.035, 8.615], [6.005, 12.01, 8.596], [1.981, 12.034, 8.681], [4.061, 8.133, 9.737], [0.074, 8.021, 9.888], [4.043, 3.994, 9.952], [7.94, 4.019, 10.047], [4.028, 12.015, 10.079], [7.96, 11.999, 10.097], [3.842, 6.17, 11.203], [7.89, 6.088, 11.404], [7.783, 9.901, 11.44], [4.175, 9.925, 11.46], [7.654, 2.005, 11.487], [4.246, 2.007, 11.529], [1.997, 9.326, 12.339], [5.881, 7.021, 12.473], [1.962, 2.273, 12.556], [5.947, 9.366, 13.115], [5.939, 2.222, 13.256], [1.124, 5.818, 13.408], [1.946, 0.158, 13.73], [5.869, 11.848, 14.152], [5.72, 5.493, 14.313], [7.85, 8.622, 14.554], [7.882, 2.593, 14.669], [4.669, 8.585, 15.203], [4.667, 2.474, 15.381], [2.813, 3.995, 15.531], [7.761, 6.314, 15.526], [3.728, 0.212, 15.584], [2.794, 9.968, 15.572], [3.775, 6.27, 15.577], [7.934, 0.32, 15.596], [7.708, 10.033, 16.492], [7.668, 4.026, 16.57], [1.771, 7.046, 16.667], [1.828, 1.02, 16.81], [6.686, 7.036, 17.666], [6.74, 0.977, 17.685], [1.762, 9.299, 17.715], [1.775, 3.312, 17.715], [4.88, 11.601, 17.678], [4.822, 5.623, 17.68], [1.776, 11.574, 18.766], [1.742, 5.588, 18.687], [3.848, 8.644, 18.886], [3.867, 2.627, 18.901], [0.704, 8.623, 19.858], [0.722, 2.627, 19.879], [7.8, 0.308, 19.894], [7.766, 6.32, 19.844], [3.798, 0.298, 19.88], [3.753, 6.329, 19.85], [6.833, 10.038, 19.885], [6.81, 3.994, 19.895], [3.699, 10.019, 20.856], [3.686, 4.001, 20.856], [5.77, 7.068, 21.006], [5.801, 1.043, 21.054], [2.682, 7.054, 22.013], [2.745, 1.005, 22.066], [5.782, 9.34, 22.036], [5.772, 3.32, 22.071], [0.852, 11.673, 22.082], [0.809, 5.644, 21.988], [5.804, 11.603, 23.068], [5.738, 5.608, 23.022]]}, "structure_relaxed_in_r2scan": {"lattice_angstrom": [[8.027, 0.0, 0.0], [0.0, 12.04, 0.0], [-0.42, 4.912, 41.224]], "species": ["Se", "Se", "Rh", "Rh", "Se", "Rh", "Rh", "Se", "Se", "Se", "Se", "Se", "Se", "Se", "Ge", "Se", "Rh", "Rh", "Se", "Ge", "Se", "Ge", "Ge", "Ge", "Ge", "Se", "Ge", "Ge", "Ge", "Ge", "Ge", "Ge", "Ge", "Ge", "Ge", "Ge", "Ge", "Ge", "Ge", "Ge", "Ge", "Ge", "Ge", "Ge", "Ge", "Ge", "Ge", "Ge", "Ge", "Ge", "Ge", "Ge", "Ge", "Ge", "Ge", "Ge", "Ge", "Ge", "Ge", "Ge", "Ge", "Ge", "Ge", "Ge", "Ge", "Ge", "Ge", "Ge", "Ge", "Ge", "Ge", "Ge", "Ge", "Ge", "Ge", "Ge", "Ge", "Ge", "Ge", "Ge", "Ge", "Ge", "Ge", "Ge", "Ge", "Ge", "Ge", "Ge", "Ge", "Ge", "Ge", "Ge", "Ge", "Ge", "Ge", "Ge", "Ge", "Ge", "Ge", "Ge", "Ge", "Ge", "Ge", "Ge", "Ge", "Ge", "Ge", "Ge", "Ge", "Ge", "Ge", "Ge", "Ge", "Ge", "Ge", "Ge", "Ge", "Ge", "Ge", "Ge", "Ge", "Ge", "Ge", "Se", "Ge", "Ge", "Ge", "Ge", "Ge", "Se", "Ge", "Se", "Rh", "Rh", "Se", "Se", "Se", "Se", "Se", "Se", "Se", "Se", "Se", "Rh", "Rh", "Se", "Rh", "Rh", "Se", "Se", "Se", "Se", "Se", "Se", "Rh", "Rh", "Se", "Se", "Se", "Se", "Se", "Se", "Se", "Se", "Rh", "Rh", "Rh", "Rh", "Se", "Se", "Se", "Se", "Se", "Se", "Se", "Se", "Rh", "Rh", "Se", "Se", "Se", "Se"], "cartesian_positions_angstrom": [[0.253, 3.781, -18.015], [0.298, 9.829, -17.994], [0.18, 1.507, -17.13], [4.134, 1.489, -17.11], [5.135, 3.694, -17.052], [0.238, 7.521, -17.005], [4.244, 7.417, -16.953], [5.15, 9.794, -16.935], [3.242, 11.261, -16.851], [3.263, 5.129, -16.771], [0.162, 5.21, -16.063], [0.033, 11.318, -16.065], [2.277, 8.304, -15.805], [2.098, 2.041, -15.628], [5.284, 6.732, -14.806], [7.131, 8.302, -14.769], [2.034, 11.779, -14.679], [2.037, 4.496, -14.578], [6.044, 0.531, -14.054], [2.094, 6.83, -13.907], [5.957, 4.372, -13.927], [3.86, 12.027, -13.063], [0.25, 0.073, -12.989], [3.746, 3.99, -12.871], [0.272, 4.067, -12.864], [4.132, 7.75, -12.718], [0.278, 7.917, -12.669], [0.099, 10.1, -11.5], [0.068, 2.01, -11.464], [3.964, 1.924, -11.463], [4.056, 10.182, -11.393], [7.951, 5.93, -11.294], [3.974, 5.791, -11.187], [6.027, 2.006, -10.092], [6.105, 10.014, -10.041], [2.018, 2.047, -9.965], [2.039, 10.069, -9.978], [1.932, 6.067, -9.867], [6.003, 5.967, -9.849], [6.045, 12.052, -8.617], [2.021, 0.038, -8.546], [6.028, 8.046, -8.542], [6.014, 3.929, -8.517], [2.003, 4.019, -8.5], [2.013, 8.088, -8.506], [4.043, 0.0, -7.146], [8.028, 12.042, -7.133], [4.027, 8.049, -7.102], [4.011, 3.997, -7.091], [8.02, 3.994, -7.091], [8.025, 8.047, -7.101], [4.016, 1.99, -5.684], [4.02, 6.023, -5.688], [4.02, 10.051, -5.685], [0.0, 1.994, -5.68], [-0.003, 6.022, -5.688], [-0.005, 10.049, -5.682], [6.02, 10.033, -4.257], [6.02, 2.007, -4.257], [6.02, 6.02, -4.257], [2.007, 10.033, -4.257], [2.007, 2.007, -4.257], [2.007, 6.02, -4.257], [6.02, 12.04, -2.838], [6.02, 4.013, -2.838], [6.02, 8.027, -2.838], [2.007, 12.04, -2.838], [2.007, 4.013, -2.838], [2.007, 8.027, -2.838], [0.0, 8.027, -1.419], [0.0, 0.0, -1.419], [0.0, 4.013, -1.419], [4.013, 8.027, -1.419], [4.013, 0.0, -1.419], [4.013, 4.013, -1.419], [0.0, 10.033, 0.0], [0.0, 2.007, 0.0], [0.0, 6.02, 0.0], [4.013, 10.033, 0.0], [4.013, 2.007, 0.0], [4.013, 6.02, 0.0], [2.007, 6.02, 1.419], [2.007, 10.033, 1.419], [2.007, 2.007, 1.419], [6.02, 6.02, 1.419], [6.02, 10.033, 1.419], [6.02, 2.007, 1.419], [2.007, 8.027, 2.838], [2.007, 12.04, 2.838], [2.007, 4.013, 2.838], [6.02, 8.027, 2.838], [6.02, 12.04, 2.838], [6.02, 4.013, 2.838], [4.013, 4.013, 4.257], [4.013, 8.027, 4.257], [4.013, 0.0, 4.257], [8.027, 4.013, 4.257], [8.027, 8.027, 4.257], [8.027, 0.0, 4.257], [3.993, 6.007, 5.665], [4.018, 10.045, 5.685], [3.995, 2.004, 5.713], [8.037, 6.005, 5.657], [8.027, 10.049, 5.674], [8.029, 2.004, 5.708], [6.02, 5.988, 7.03], [1.995, 6.0, 7.103], [6.032, 10.031, 7.102], [2.001, 10.096, 7.102], [6.012, 1.973, 7.132], [1.994, 1.992, 7.19], [2.003, 8.054, 8.432], [6.111, 7.962, 8.43], [6.039, 4.026, 8.499], [1.953, 4.03, 8.608], [6.013, 12.011, 8.58], [1.987, 12.03, 8.666], [4.058, 8.151, 9.718], [0.065, 8.033, 9.894], [4.047, 3.992, 9.937], [7.947, 4.018, 10.049], [4.038, 12.018, 10.057], [7.968, 11.996, 10.091], [3.826, 6.181, 11.196], [7.885, 6.096, 11.403], [7.78, 9.898, 11.444], [4.185, 9.921, 11.444], [7.652, 1.994, 11.48], [4.253, 2.011, 11.503], [2.012, 9.314, 12.354], [5.861, 7.025, 12.442], [1.965, 2.302, 12.55], [5.946, 9.366, 13.113], [5.928, 2.214, 13.246], [1.113, 5.816, 13.437], [1.928, 0.149, 13.696], [5.875, 11.827, 14.124], [5.718, 5.483, 14.301], [7.851, 8.605, 14.56], [7.892, 2.6, 14.664], [4.673, 8.552, 15.222], [4.678, 2.464, 15.414], [2.825, 3.98, 15.554], [7.739, 6.3, 15.538], [3.736, 0.19, 15.583], [2.81, 9.965, 15.576], [3.754, 6.246, 15.552], [7.942, 0.319, 15.568], [7.72, 10.035, 16.494], [7.666, 4.017, 16.585], [1.757, 7.044, 16.646], [1.833, 1.002, 16.789], [6.684, 7.045, 17.663], [6.751, 0.979, 17.662], [1.766, 9.296, 17.714], [1.767, 3.306, 17.726], [4.872, 11.61, 17.676], [4.81, 5.633, 17.688], [1.775, 11.573, 18.747], [1.733, 5.605, 18.68], [3.84, 8.644, 18.892], [3.853, 2.642, 18.908], [0.697, 8.616, 19.85], [0.714, 2.618, 19.881], [7.801, 0.311, 19.891], [7.75, 6.337, 19.848], [3.795, 0.315, 19.871], [3.756, 6.341, 19.87], [6.829, 10.065, 19.906], [6.805, 4.026, 19.91], [3.696, 10.036, 20.861], [3.696, 4.022, 20.877], [5.764, 7.072, 21.043], [5.799, 1.068, 21.067], [2.672, 7.059, 22.009], [2.746, 1.022, 22.041], [5.772, 9.369, 22.046], [5.773, 3.359, 22.083], [0.846, 11.691, 22.084], [0.796, 5.654, 21.999], [5.799, 11.647, 23.081], [5.738, 5.634, 23.108]]}}, {"contact_face": "(11-20)", "contact_strains_percent": [0.1, -5.3], "area_angstrom2": 96.6, "formula": "Ge107Rh14Se45", "electron_barrier_eV": 0.32, "hole_barrier_eV": 0.33, "interface_energy_J_per_m2": 0.63, "k_mesh": [4, 2, 1], "largest_force_eV_per_angstrom": 0.119, "relaxation_settled": true, "thickest_mixed_layer_angstrom": 0.9, "contact_atoms": 59, "contact_atoms_over_3.6_angstrom_from_the_semiconductors": 40, "structure_from_the_learned_potential": {"lattice_angstrom": [[8.027, 0.0, 0.0], [0.0, 12.04, 0.0], [2.21, -2.986, 38.619]], "species": ["Se", "Se", "Se", "Se", "Rh", "Se", "Se", "Se", "Rh", "Se", "Se", "Se", "Se", "Ge", "Ge", "Se", "Ge", "Ge", "Ge", "Ge", "Ge", "Ge", "Ge", "Ge", "Ge", "Ge", "Ge", "Ge", "Ge", "Ge", "Ge", "Ge", "Ge", "Ge", "Ge", "Ge", "Ge", "Ge", "Ge", "Ge", "Ge", "Ge", "Ge", "Ge", "Ge", "Ge", "Ge", "Ge", "Ge", "Ge", "Ge", "Ge", "Ge", "Ge", "Ge", "Ge", "Ge", "Ge", "Ge", "Ge", "Ge", "Ge", "Ge", "Ge", "Ge", "Ge", "Ge", "Ge", "Ge", "Ge", "Ge", "Ge", "Ge", "Ge", "Ge", "Ge", "Ge", "Ge", "Ge", "Ge", "Ge", "Ge", "Ge", "Ge", "Ge", "Ge", "Ge", "Ge", "Ge", "Ge", "Ge", "Ge", "Ge", "Ge", "Ge", "Ge", "Ge", "Ge", "Ge", "Ge", "Ge", "Ge", "Ge", "Ge", "Ge", "Ge", "Ge", "Ge", "Ge", "Ge", "Ge", "Ge", "Ge", "Ge", "Ge", "Ge", "Ge", "Ge", "Ge", "Se", "Se", "Ge", "Se", "Se", "Se", "Ge", "Se", "Se", "Se", "Rh", "Se", "Rh", "Se", "Se", "Se", "Se", "Se", "Se", "Rh", "Rh", "Rh", "Rh", "Se", "Se", "Se", "Se", "Se", "Se", "Se", "Se", "Rh", "Rh", "Se", "Se", "Se", "Se", "Se", "Se", "Se", "Se", "Rh", "Rh", "Rh", "Rh", "Se", "Se"], "cartesian_positions_angstrom": [[2.89, 11.218, -14.98], [2.934, 5.209, -14.894], [0.952, 8.276, -14.76], [0.956, 2.09, -14.706], [4.901, 10.501, -13.874], [6.033, 6.854, -13.85], [5.941, 0.719, -13.808], [4.081, 8.22, -13.805], [5.014, 4.581, -13.696], [4.037, 2.245, -13.651], [0.785, 0.422, -12.944], [1.371, 7.151, -12.658], [7.434, 3.959, -12.626], [4.023, 10.831, -11.59], [4.095, 5.474, -11.573], [7.914, 10.11, -11.286], [7.959, 1.983, -11.268], [8.001, 5.842, -11.237], [3.899, 1.316, -11.236], [2.035, 10.099, -10.1], [2.157, 5.842, -10.029], [5.894, 6.135, -10.01], [5.904, 10.198, -9.949], [5.913, 1.933, -9.915], [1.972, 2.041, -9.889], [2.066, 7.995, -8.705], [6.03, 4.059, -8.606], [5.973, 8.125, -8.574], [1.954, 12.024, -8.518], [2.078, 3.992, -8.44], [6.024, 0.034, -8.397], [0.032, 8.032, -7.222], [3.989, 8.041, -7.136], [8.028, 4.021, -7.121], [3.969, 12.04, -7.081], [4.091, 4.011, -7.071], [8.037, 12.033, -7.036], [4.016, 2.001, -5.663], [4.018, 6.039, -5.684], [4.0, 10.03, -5.677], [0.002, 2.024, -5.669], [0.0, 6.046, -5.716], [0.009, 9.992, -5.691], [6.02, 10.033, -4.257], [6.02, 2.007, -4.257], [6.02, 6.02, -4.257], [2.007, 10.033, -4.257], [2.007, 2.007, -4.257], [2.007, 6.02, -4.257], [6.02, 12.04, -2.838], [6.02, 4.013, -2.838], [6.02, 8.027, -2.838], [2.007, 12.04, -2.838], [2.007, 4.013, -2.838], [2.007, 8.027, -2.838], [0.0, 8.027, -1.419], [0.0, 0.0, -1.419], [0.0, 4.013, -1.419], [4.013, 8.027, -1.419], [4.013, 0.0, -1.419], [4.013, 4.013, -1.419], [0.0, 10.033, 0.0], [0.0, 2.007, 0.0], [0.0, 6.02, 0.0], [4.013, 10.033, 0.0], [4.013, 2.007, 0.0], [4.013, 6.02, 0.0], [2.007, 6.02, 1.419], [2.007, 10.033, 1.419], [2.007, 2.007, 1.419], [6.02, 6.02, 1.419], [6.02, 10.033, 1.419], [6.02, 2.007, 1.419], [2.007, 8.027, 2.838], [2.007, 12.04, 2.838], [2.007, 4.013, 2.838], [6.02, 8.027, 2.838], [6.02, 12.04, 2.838], [6.02, 4.013, 2.838], [4.013, 4.013, 4.257], [4.013, 8.027, 4.257], [4.013, 0.0, 4.257], [8.027, 4.013, 4.257], [8.027, 8.027, 4.257], [8.027, 0.0, 4.257], [4.0, 6.011, 5.708], [3.991, 10.022, 5.683], [4.005, 2.03, 5.676], [8.032, 6.017, 5.7], [8.02, 10.012, 5.673], [8.052, 2.023, 5.66], [6.042, 2.044, 7.04], [6.01, 10.028, 7.077], [6.021, 6.009, 7.119], [2.004, 2.077, 7.121], [1.98, 9.938, 7.122], [1.994, 5.995, 7.177], [1.978, 12.031, 8.38], [6.042, 0.046, 8.415], [5.948, 8.031, 8.518], [6.091, 3.986, 8.544], [1.96, 7.952, 8.673], [2.002, 4.037, 8.698], [3.986, 11.993, 9.726], [0.026, 0.122, 9.832], [4.127, 3.946, 10.001], [7.885, 8.007, 10.028], [4.025, 7.93, 10.074], [7.979, 4.068, 10.187], [7.914, 10.174, 11.202], [4.037, 10.091, 11.236], [4.046, 1.828, 11.256], [4.7, 5.882, 11.429], [0.018, 1.962, 11.512], [7.276, 6.093, 11.551], [1.942, 10.262, 12.489], [5.971, 1.1, 12.633], [5.989, 10.542, 12.674], [2.161, 1.882, 12.853], [3.625, 5.628, 13.598], [2.006, 8.236, 13.64], [7.892, 7.132, 13.808], [5.805, 8.445, 14.033], [2.181, 11.953, 14.167], [5.655, 2.47, 14.532], [3.35, 3.446, 14.531], [0.135, 9.88, 16.181], [0.13, 3.83, 16.145], [6.212, 5.272, 16.134], [7.192, 7.551, 16.137], [6.219, 11.304, 16.205], [7.185, 1.555, 16.313], [3.196, 3.729, 17.006], [3.196, 9.948, 17.026], [1.197, 6.82, 17.235], [1.199, 0.794, 17.344], [6.109, 2.232, 18.311], [6.081, 8.271, 18.21], [5.2, 4.55, 18.269], [5.178, 10.572, 18.349], [1.167, 4.528, 18.258], [1.18, 10.525, 18.336], [4.203, 0.803, 18.336], [4.186, 6.867, 18.254], [1.143, 2.224, 19.286], [1.127, 8.226, 19.222], [7.179, 11.265, 19.547], [7.185, 5.261, 19.494], [4.152, 3.802, 20.455], [4.144, 9.82, 20.475], [3.184, 1.515, 20.497], [3.168, 7.532, 20.437], [2.198, 11.274, 20.506], [2.219, 5.253, 20.44], [7.198, 3.795, 21.408], [7.183, 9.816, 21.433], [5.237, 0.808, 21.75], [5.218, 6.826, 21.657], [2.148, 2.208, 22.641], [2.118, 8.253, 22.569], [1.193, 4.506, 22.612], [1.141, 10.547, 22.64], [5.193, 4.533, 22.648], [5.163, 10.505, 22.663], [0.213, 0.827, 22.752], [0.243, 6.827, 22.695]]}, "structure_relaxed_in_r2scan": {"lattice_angstrom": [[8.027, 0.0, 0.0], [0.0, 12.04, 0.0], [2.227, -2.981, 38.638]], "species": ["Se", "Se", "Se", "Se", "Rh", "Se", "Se", "Se", "Rh", "Se", "Se", "Se", "Se", "Ge", "Ge", "Se", "Ge", "Ge", "Ge", "Ge", "Ge", "Ge", "Ge", "Ge", "Ge", "Ge", "Ge", "Ge", "Ge", "Ge", "Ge", "Ge", "Ge", "Ge", "Ge", "Ge", "Ge", "Ge", "Ge", "Ge", "Ge", "Ge", "Ge", "Ge", "Ge", "Ge", "Ge", "Ge", "Ge", "Ge", "Ge", "Ge", "Ge", "Ge", "Ge", "Ge", "Ge", "Ge", "Ge", "Ge", "Ge", "Ge", "Ge", "Ge", "Ge", "Ge", "Ge", "Ge", "Ge", "Ge", "Ge", "Ge", "Ge", "Ge", "Ge", "Ge", "Ge", "Ge", "Ge", "Ge", "Ge", "Ge", "Ge", "Ge", "Ge", "Ge", "Ge", "Ge", "Ge", "Ge", "Ge", "Ge", "Ge", "Ge", "Ge", "Ge", "Ge", "Ge", "Ge", "Ge", "Ge", "Ge", "Ge", "Ge", "Ge", "Ge", "Ge", "Ge", "Ge", "Ge", "Ge", "Ge", "Ge", "Ge", "Ge", "Ge", "Ge", "Ge", "Ge", "Se", "Se", "Ge", "Se", "Se", "Se", "Ge", "Se", "Se", "Se", "Rh", "Se", "Rh", "Se", "Se", "Se", "Se", "Se", "Se", "Rh", "Rh", "Rh", "Rh", "Se", "Se", "Se", "Se", "Se", "Se", "Se", "Se", "Rh", "Rh", "Se", "Se", "Se", "Se", "Se", "Se", "Se", "Se", "Rh", "Rh", "Rh", "Rh", "Se", "Se"], "cartesian_positions_angstrom": [[2.89, 11.226, -15.009], [2.92, 5.221, -14.901], [0.931, 8.271, -14.76], [0.952, 2.106, -14.726], [4.913, 10.507, -13.873], [5.999, 6.869, -13.842], [5.949, 0.739, -13.805], [4.068, 8.253, -13.792], [5.017, 4.564, -13.695], [4.0, 2.25, -13.651], [0.763, 0.444, -12.957], [1.409, 7.116, -12.666], [7.399, 3.982, -12.642], [4.035, 10.837, -11.579], [4.107, 5.372, -11.541], [7.916, 10.093, -11.289], [7.969, 2.013, -11.267], [8.006, 5.852, -11.232], [3.929, 1.325, -11.238], [2.038, 10.096, -10.083], [2.162, 5.865, -10.009], [5.897, 6.121, -10.003], [5.9, 10.166, -9.931], [5.921, 1.934, -9.913], [1.995, 2.031, -9.899], [2.058, 8.011, -8.685], [6.039, 4.045, -8.599], [5.963, 8.105, -8.56], [1.944, 12.018, -8.519], [2.068, 3.982, -8.444], [6.022, 0.02, -8.403], [0.024, 8.03, -7.214], [3.979, 8.038, -7.124], [8.022, 4.014, -7.114], [3.963, 12.042, -7.09], [4.085, 4.011, -7.079], [8.03, 12.029, -7.035], [4.016, 2.0, -5.669], [4.018, 6.034, -5.684], [4.0, 10.033, -5.68], [0.002, 2.017, -5.668], [-0.0, 6.043, -5.714], [0.006, 9.993, -5.688], [6.02, 10.033, -4.257], [6.02, 2.007, -4.257], [6.02, 6.02, -4.257], [2.007, 10.033, -4.257], [2.007, 2.007, -4.257], [2.007, 6.02, -4.257], [6.02, 12.04, -2.838], [6.02, 4.013, -2.838], [6.02, 8.027, -2.838], [2.007, 12.04, -2.838], [2.007, 4.013, -2.838], [2.007, 8.027, -2.838], [0.0, 8.027, -1.419], [0.0, 0.0, -1.419], [0.0, 4.013, -1.419], [4.013, 8.027, -1.419], [4.013, 0.0, -1.419], [4.013, 4.013, -1.419], [0.0, 10.033, 0.0], [0.0, 2.007, 0.0], [0.0, 6.02, 0.0], [4.013, 10.033, 0.0], [4.013, 2.007, 0.0], [4.013, 6.02, 0.0], [2.007, 6.02, 1.419], [2.007, 10.033, 1.419], [2.007, 2.007, 1.419], [6.02, 6.02, 1.419], [6.02, 10.033, 1.419], [6.02, 2.007, 1.419], [2.007, 8.027, 2.838], [2.007, 12.04, 2.838], [2.007, 4.013, 2.838], [6.02, 8.027, 2.838], [6.02, 12.04, 2.838], [6.02, 4.013, 2.838], [4.013, 4.013, 4.257], [4.013, 8.027, 4.257], [4.013, 0.0, 4.257], [8.027, 4.013, 4.257], [8.027, 8.027, 4.257], [8.027, 0.0, 4.257], [4.003, 6.01, 5.707], [3.991, 10.024, 5.684], [4.001, 2.033, 5.678], [8.032, 6.016, 5.7], [8.022, 10.012, 5.677], [8.052, 2.022, 5.661], [6.04, 2.038, 7.038], [6.009, 10.035, 7.082], [6.023, 6.016, 7.122], [2.002, 2.074, 7.129], [1.984, 9.951, 7.128], [1.997, 5.996, 7.171], [1.984, 12.034, 8.398], [6.039, 0.05, 8.427], [5.962, 8.039, 8.516], [6.08, 3.986, 8.528], [1.974, 7.958, 8.66], [1.99, 4.039, 8.699], [3.991, 11.997, 9.751], [0.027, 0.111, 9.831], [4.121, 3.949, 9.992], [7.903, 8.003, 10.012], [4.033, 7.931, 10.066], [7.959, 4.075, 10.172], [7.919, 10.158, 11.196], [4.039, 10.081, 11.252], [4.049, 1.845, 11.274], [4.706, 5.882, 11.403], [0.006, 1.967, 11.495], [7.267, 6.112, 11.529], [1.94, 10.259, 12.489], [5.979, 1.11, 12.642], [6.005, 10.54, 12.665], [2.14, 1.887, 12.844], [3.688, 5.632, 13.592], [1.998, 8.227, 13.64], [7.888, 7.121, 13.807], [5.794, 8.453, 14.008], [2.154, 11.958, 14.166], [5.696, 2.501, 14.533], [3.37, 3.442, 14.506], [0.14, 9.887, 16.162], [0.137, 3.833, 16.145], [6.2, 5.281, 16.14], [7.179, 7.553, 16.125], [6.217, 11.319, 16.184], [7.198, 1.544, 16.295], [3.202, 3.723, 17.0], [3.199, 9.948, 16.992], [1.188, 6.827, 17.227], [1.207, 0.79, 17.33], [6.115, 2.242, 18.303], [6.085, 8.282, 18.206], [5.201, 4.56, 18.26], [5.169, 10.579, 18.326], [1.154, 4.527, 18.254], [1.163, 10.52, 18.32], [4.202, 0.806, 18.357], [4.185, 6.863, 18.241], [1.139, 2.236, 19.273], [1.114, 8.236, 19.214], [7.173, 11.282, 19.552], [7.176, 5.266, 19.495], [4.151, 3.812, 20.461], [4.144, 9.822, 20.44], [3.17, 1.521, 20.5], [3.168, 7.546, 20.406], [2.188, 11.264, 20.493], [2.208, 5.253, 20.448], [7.202, 3.798, 21.429], [7.187, 9.817, 21.445], [5.242, 0.806, 21.759], [5.22, 6.826, 21.651], [2.139, 2.203, 22.647], [2.138, 8.254, 22.551], [1.192, 4.511, 22.632], [1.144, 10.546, 22.653], [5.198, 4.548, 22.67], [5.156, 10.505, 22.644], [0.194, 0.817, 22.772], [0.243, 6.832, 22.705]]}}, {"contact_face": "(11-20)", "contact_strains_percent": [0.7, -5.8], "area_angstrom2": 96.6, "formula": "Ge98Rh20Se61", "electron_barrier_eV": 0.67, "hole_barrier_eV": -0.02, "interface_energy_J_per_m2": 0.54, "k_mesh": [6, 2, 1], "largest_force_eV_per_angstrom": 0.054, "relaxation_settled": true, "thickest_mixed_layer_angstrom": 0.8, "contact_atoms": 81, "contact_atoms_over_3.6_angstrom_from_the_semiconductors": 60, "structure_from_the_learned_potential": {"lattice_angstrom": [[4.013, 4.013, 0.0], [-12.04, 12.04, 0.0], [-1.589, 4.907, 41.044]], "species": ["Se", "Se", "Se", "Se", "Rh", "Se", "Rh", "Se", "Se", "Se", "Se", "Se", "Ge", "Se", "Ge", "Ge", "Se", "Se", "Ge", "Ge", "Ge", "Ge", "Ge", "Ge", "Ge", "Ge", "Ge", "Ge", "Ge", "Ge", "Ge", "Ge", "Ge", "Ge", "Ge", "Ge", "Ge", "Ge", "Ge", "Ge", "Ge", "Ge", "Ge", "Ge", "Ge", "Ge", "Ge", "Ge", "Ge", "Ge", "Ge", "Ge", "Ge", "Ge", "Ge", "Ge", "Ge", "Ge", "Ge", "Ge", "Ge", "Ge", "Ge", "Ge", "Ge", "Ge", "Ge", "Ge", "Ge", "Ge", "Ge", "Ge", "Ge", "Ge", "Ge", "Ge", "Ge", "Ge", "Ge", "Ge", "Ge", "Ge", "Ge", "Ge", "Ge", "Ge", "Ge", "Ge", "Ge", "Ge", "Ge", "Ge", "Ge", "Ge", "Ge", "Ge", "Ge", "Ge", "Ge", "Ge", "Ge", "Ge", "Ge", "Ge", "Ge", "Ge", "Ge", "Ge", "Ge", "Ge", "Ge", "Ge", "Ge", "Se", "Se", "Se", "Se", "Rh", "Se", "Se", "Se", "Rh", "Se", "Se", "Se", "Se", "Se", "Se", "Se", "Rh", "Rh", "Rh", "Rh", "Se", "Se", "Se", "Se", "Se", "Se", "Se", "Se", "Rh", "Rh", "Se", "Se", "Se", "Se", "Se", "Se", "Se", "Se", "Rh", "Rh", "Rh", "Rh", "Se", "Se", "Se", "Se", "Se", "Se", "Se", "Se", "Rh", "Rh", "Se", "Se", "Se", "Se", "Se", "Se", "Se", "Se", "Rh", "Rh", "Rh", "Rh", "Se", "Se"], "cartesian_positions_angstrom": [[-5.03, 6.147, -15.024], [-11.021, 12.205, -14.959], [-7.396, 12.83, -14.803], [-1.488, 6.598, -14.85], [-6.068, 8.14, -13.942], [1.693, 5.306, -14.028], [-0.042, 2.171, -13.981], [2.24, 2.995, -13.969], [-3.792, 8.967, -13.897], [-4.363, 11.302, -13.877], [-0.498, 7.744, -13.004], [-1.026, 3.933, -12.396], [-6.505, 9.564, -12.097], [-8.678, 10.508, -11.904], [-0.024, 1.723, -11.533], [-0.224, 5.965, -11.395], [-8.039, 14.399, -11.276], [-4.25, 6.216, -11.156], [-5.119, 9.986, -10.043], [1.951, 5.918, -10.07], [1.974, 2.041, -9.988], [-10.047, 10.092, -9.948], [-2.192, 6.072, -9.864], [-2.311, 10.066, -9.772], [-5.908, 11.968, -8.692], [-2.062, 3.949, -8.598], [-5.954, 8.142, -8.522], [-9.985, 12.094, -8.532], [1.927, 4.006, -8.521], [-2.042, 8.038, -8.41], [-7.934, 12.04, -7.183], [-8.006, 8.124, -7.14], [4.01, 4.016, -7.147], [-0.07, 3.983, -7.115], [0.011, 7.992, -7.091], [-4.025, 8.015, -7.013], [-8.024, 10.08, -5.68], [-8.006, 14.043, -5.714], [-4.011, 5.987, -5.655], [-4.009, 10.092, -5.691], [-0.01, 1.988, -5.684], [-0.012, 5.988, -5.677], [-2.007, 10.033, -4.257], [-6.02, 10.033, -4.257], [2.007, 6.02, -4.257], [-2.007, 6.02, -4.257], [-6.02, 14.047, -4.257], [2.007, 2.007, -4.257], [-6.02, 8.027, -2.838], [-6.02, 12.04, -2.838], [-2.007, 4.013, -2.838], [-2.007, 8.027, -2.838], [-10.033, 12.04, -2.838], [2.007, 4.013, -2.838], [0.0, 8.027, -1.419], [-4.013, 8.027, -1.419], [4.013, 4.013, -1.419], [0.0, 4.013, -1.419], [-4.013, 12.04, -1.419], [-8.027, 12.04, -1.419], [-4.013, 6.02, 0.0], [-4.013, 10.033, 0.0], [0.0, 2.007, 0.0], [0.0, 6.02, 0.0], [-8.027, 10.033, 0.0], [-8.027, 14.047, 0.0], [2.007, 6.02, 1.419], [-2.007, 6.02, 1.419], [-6.02, 14.047, 1.419], [2.007, 2.007, 1.419], [-2.007, 10.033, 1.419], [-6.02, 10.033, 1.419], [-2.007, 4.013, 2.838], [-2.007, 8.027, 2.838], [-10.033, 12.04, 2.838], [2.007, 4.013, 2.838], [-6.02, 8.027, 2.838], [-6.02, 12.04, 2.838], [4.013, 4.013, 4.257], [0.0, 4.013, 4.257], [-4.013, 12.04, 4.257], [-8.027, 12.04, 4.257], [0.0, 8.027, 4.257], [-4.013, 8.027, 4.257], [-0.041, 2.016, 5.677], [0.036, 6.036, 5.68], [-7.975, 10.023, 5.69], [-8.019, 14.049, 5.648], [-4.031, 6.016, 5.716], [-4.06, 10.013, 5.695], [1.996, 2.035, 7.021], [-5.998, 14.028, 7.038], [-1.956, 6.047, 7.092], [-2.086, 9.967, 7.134], [-2.009, 2.075, 7.176], [-6.02, 9.959, 7.22], [-10.022, 12.056, 8.391], [1.974, 4.001, 8.486], [-6.019, 12.075, 8.523], [-2.043, 7.976, 8.612], [-1.945, 4.14, 8.622], [-6.114, 7.869, 8.666], [0.031, 0.064, 9.765], [-8.077, 12.101, 9.838], [-4.068, 7.238, 9.94], [-4.013, 4.595, 9.944], [0.103, 4.193, 10.075], [-4.152, 11.966, 10.127], [-0.22, 2.025, 11.176], [-7.996, 14.157, 11.202], [-7.843, 10.128, 11.253], [-5.232, 10.487, 11.938], [1.261, 5.533, 11.996], [-3.881, 8.448, 12.034], [0.097, 7.687, 12.145], [1.973, 2.082, 12.6], [-10.008, 10.072, 12.597], [1.363, 4.081, 14.134], [-6.43, 6.788, 14.249], [-0.908, 3.193, 14.221], [-6.991, 9.111, 14.279], [-4.75, 10.016, 14.299], [-0.354, 0.833, 14.27], [-3.29, 5.402, 15.168], [-9.235, 11.481, 15.231], [-5.778, 11.973, 15.302], [0.304, 5.997, 15.279], [-4.292, 8.694, 16.335], [1.725, 2.739, 16.26], [-8.218, 9.512, 16.398], [-2.129, 3.523, 16.373], [-5.204, 6.45, 16.404], [-11.2, 12.511, 16.39], [-8.018, 14.202, 16.317], [-1.988, 8.14, 16.29], [-6.616, 11.07, 17.359], [-0.531, 5.054, 17.322], [-7.183, 7.497, 17.539], [-1.124, 1.505, 17.539], [-3.915, 6.17, 18.5], [-9.96, 12.211, 18.53], [-1.624, 6.978, 18.488], [-7.682, 13.016, 18.528], [-9.431, 9.829, 18.543], [-3.367, 3.797, 18.51], [-6.205, 8.484, 19.479], [-0.152, 2.469, 19.498], [-2.732, 8.955, 19.616], [-8.765, 14.988, 19.68], [-1.28, 5.77, 20.662], [-7.334, 11.796, 20.681], [-5.158, 6.498, 20.642], [-11.182, 12.525, 20.698], [-2.137, 3.492, 20.668], [-8.189, 9.514, 20.678], [-5.033, 11.246, 20.654], [1.025, 5.224, 20.689], [-3.568, 8.057, 21.647], [-9.592, 14.08, 21.717], [-4.131, 4.513, 21.823], [-10.167, 10.539, 21.88], [-0.901, 3.189, 22.828], [-6.939, 9.195, 22.815], [1.362, 4.013, 22.867], [-4.665, 10.019, 22.8], [-6.399, 6.818, 22.784], [-0.366, 0.806, 22.866], [-3.15, 5.495, 23.759], [-9.184, 11.496, 23.838], [0.306, 5.952, 24.038], [-5.744, 11.956, 23.988], [1.664, 2.844, 25.08], [-4.288, 8.792, 24.934], [-2.13, 3.515, 24.954], [-8.179, 9.488, 24.985], [-11.155, 12.554, 24.986], [-5.133, 6.509, 24.896], [-1.978, 8.255, 24.926], [-8.062, 14.343, 25.104]]}, "structure_relaxed_in_r2scan": {"lattice_angstrom": [[4.013, 4.013, 0.0], [-12.04, 12.04, 0.0], [-1.569, 4.873, 41.017]], "species": ["Se", "Se", "Se", "Se", "Rh", "Se", "Rh", "Se", "Se", "Se", "Se", "Se", "Ge", "Se", "Ge", "Ge", "Se", "Se", "Ge", "Ge", "Ge", "Ge", "Ge", "Ge", "Ge", "Ge", "Ge", "Ge", "Ge", "Ge", "Ge", "Ge", "Ge", "Ge", "Ge", "Ge", "Ge", "Ge", "Ge", "Ge", "Ge", "Ge", "Ge", "Ge", "Ge", "Ge", "Ge", "Ge", "Ge", "Ge", "Ge", "Ge", "Ge", "Ge", "Ge", "Ge", "Ge", "Ge", "Ge", "Ge", "Ge", "Ge", "Ge", "Ge", "Ge", "Ge", "Ge", "Ge", "Ge", "Ge", "Ge", "Ge", "Ge", "Ge", "Ge", "Ge", "Ge", "Ge", "Ge", "Ge", "Ge", "Ge", "Ge", "Ge", "Ge", "Ge", "Ge", "Ge", "Ge", "Ge", "Ge", "Ge", "Ge", "Ge", "Ge", "Ge", "Ge", "Ge", "Ge", "Ge", "Ge", "Ge", "Ge", "Ge", "Ge", "Ge", "Ge", "Ge", "Ge", "Ge", "Ge", "Ge", "Ge", "Se", "Se", "Se", "Se", "Rh", "Se", "Se", "Se", "Rh", "Se", "Se", "Se", "Se", "Se", "Se", "Se", "Rh", "Rh", "Rh", "Rh", "Se", "Se", "Se", "Se", "Se", "Se", "Se", "Se", "Rh", "Rh", "Se", "Se", "Se", "Se", "Se", "Se", "Se", "Se", "Rh", "Rh", "Rh", "Rh", "Se", "Se", "Se", "Se", "Se", "Se", "Se", "Se", "Rh", "Rh", "Se", "Se", "Se", "Se", "Se", "Se", "Se", "Se", "Rh", "Rh", "Rh", "Rh", "Se", "Se"], "cartesian_positions_angstrom": [[-5.038, 6.137, -15.023], [-11.029, 12.198, -14.963], [-7.418, 12.828, -14.818], [-1.507, 6.596, -14.835], [-6.102, 8.154, -13.974], [1.69, 5.317, -14.032], [-0.053, 2.175, -13.991], [2.227, 3.004, -13.96], [-3.835, 8.994, -13.911], [-4.376, 11.329, -13.899], [-0.549, 7.752, -12.962], [-1.048, 3.949, -12.394], [-6.574, 9.282, -11.97], [-8.689, 10.389, -11.84], [-0.014, 1.756, -11.523], [-0.26, 5.96, -11.341], [-8.035, 14.382, -11.253], [-4.27, 6.256, -11.156], [-5.129, 9.983, -10.018], [1.947, 5.92, -10.054], [1.982, 2.018, -9.956], [-10.07, 10.054, -9.902], [-2.236, 6.044, -9.819], [-2.32, 10.101, -9.74], [-5.907, 11.95, -8.639], [-2.067, 3.93, -8.567], [-5.936, 8.146, -8.48], [-9.99, 12.062, -8.517], [1.935, 4.0, -8.513], [-2.047, 8.045, -8.414], [-7.944, 12.036, -7.153], [-7.994, 8.129, -7.106], [4.006, 4.018, -7.135], [-0.061, 3.991, -7.11], [-0.003, 7.985, -7.079], [-4.01, 8.008, -6.989], [-8.025, 10.082, -5.663], [-8.008, 14.047, -5.71], [-4.008, 5.98, -5.648], [-4.006, 10.089, -5.683], [-0.01, 1.992, -5.683], [-0.015, 5.99, -5.669], [-2.007, 10.033, -4.257], [-6.02, 10.033, -4.257], [2.007, 6.02, -4.257], [-2.007, 6.02, -4.257], [-6.02, 14.047, -4.257], [2.007, 2.007, -4.257], [-6.02, 8.027, -2.838], [-6.02, 12.04, -2.838], [-2.007, 4.013, -2.838], [-2.007, 8.027, -2.838], [-10.033, 12.04, -2.838], [2.007, 4.013, -2.838], [0.0, 8.027, -1.419], [-4.013, 8.027, -1.419], [4.013, 4.013, -1.419], [0.0, 4.013, -1.419], [-4.013, 12.04, -1.419], [-8.027, 12.04, -1.419], [-4.013, 6.02, 0.0], [-4.013, 10.033, 0.0], [0.0, 2.007, 0.0], [0.0, 6.02, 0.0], [-8.027, 10.033, 0.0], [-8.027, 14.047, 0.0], [2.007, 6.02, 1.419], [-2.007, 6.02, 1.419], [-6.02, 14.047, 1.419], [2.007, 2.007, 1.419], [-2.007, 10.033, 1.419], [-6.02, 10.033, 1.419], [-2.007, 4.013, 2.838], [-2.007, 8.027, 2.838], [-10.033, 12.04, 2.838], [2.007, 4.013, 2.838], [-6.02, 8.027, 2.838], [-6.02, 12.04, 2.838], [4.013, 4.013, 4.257], [0.0, 4.013, 4.257], [-4.013, 12.04, 4.257], [-8.027, 12.04, 4.257], [0.0, 8.027, 4.257], [-4.013, 8.027, 4.257], [-0.039, 2.019, 5.674], [0.029, 6.04, 5.676], [-7.99, 10.021, 5.683], [-8.028, 14.05, 5.638], [-4.031, 6.014, 5.717], [-4.063, 10.015, 5.689], [1.994, 2.042, 7.01], [-6.012, 14.038, 7.015], [-1.96, 6.048, 7.086], [-2.089, 9.964, 7.112], [-2.012, 2.075, 7.17], [-6.03, 9.962, 7.208], [-10.044, 12.06, 8.362], [1.965, 4.002, 8.472], [-6.035, 12.089, 8.486], [-2.043, 7.984, 8.612], [-1.96, 4.141, 8.614], [-6.1, 7.864, 8.641], [0.026, 0.078, 9.749], [-8.099, 12.107, 9.794], [-4.067, 7.25, 9.941], [-4.019, 4.603, 9.933], [0.101, 4.15, 10.065], [-4.154, 12.018, 10.062], [-0.243, 2.007, 11.203], [-8.0, 14.152, 11.132], [-7.85, 10.143, 11.199], [-5.265, 10.621, 11.911], [1.218, 5.495, 11.978], [-3.775, 8.643, 11.939], [0.1, 7.664, 12.122], [2.01, 2.064, 12.601], [-10.016, 9.986, 12.518], [1.376, 4.088, 14.116], [-6.403, 6.798, 14.218], [-0.903, 3.184, 14.197], [-6.961, 9.118, 14.256], [-4.723, 10.019, 14.236], [-0.354, 0.835, 14.247], [-3.273, 5.412, 15.156], [-9.222, 11.487, 15.251], [-5.742, 11.979, 15.27], [0.31, 6.003, 15.275], [-4.281, 8.71, 16.302], [1.743, 2.751, 16.247], [-8.166, 9.493, 16.388], [-2.113, 3.51, 16.363], [-5.196, 6.441, 16.385], [-11.19, 12.506, 16.388], [-7.999, 14.218, 16.305], [-1.983, 8.159, 16.277], [-6.574, 11.052, 17.328], [-0.525, 5.048, 17.307], [-7.157, 7.477, 17.537], [-1.109, 1.493, 17.53], [-3.907, 6.158, 18.458], [-9.938, 12.199, 18.491], [-1.626, 6.984, 18.465], [-7.659, 13.011, 18.494], [-9.408, 9.818, 18.512], [-3.366, 3.787, 18.485], [-6.179, 8.491, 19.474], [-0.138, 2.478, 19.497], [-2.718, 8.955, 19.604], [-8.74, 14.982, 19.657], [-1.271, 5.767, 20.622], [-7.312, 11.788, 20.64], [-5.145, 6.488, 20.619], [-11.168, 12.516, 20.672], [-2.13, 3.488, 20.648], [-8.167, 9.506, 20.654], [-5.015, 11.241, 20.652], [1.027, 5.223, 20.674], [-3.562, 8.039, 21.62], [-9.585, 14.067, 21.68], [-4.124, 4.501, 21.79], [-10.144, 10.515, 21.839], [-0.893, 3.184, 22.805], [-6.93, 9.18, 22.796], [1.375, 4.003, 22.833], [-4.657, 10.003, 22.78], [-6.397, 6.817, 22.775], [-0.363, 0.81, 22.845], [-3.15, 5.489, 23.74], [-9.168, 11.474, 23.814], [0.308, 5.936, 24.009], [-5.749, 11.935, 23.979], [1.704, 2.826, 25.02], [-4.282, 8.787, 24.921], [-2.133, 3.495, 24.931], [-8.18, 9.461, 24.967], [-11.147, 12.565, 24.943], [-5.128, 6.506, 24.877], [-1.98, 8.255, 24.899], [-8.044, 14.332, 25.039]]}}, {"contact_face": "(10-11)", "contact_strains_percent": [6.0, 4.8], "area_angstrom2": 80.5, "formula": "Ge81Rh13Se40", "electron_barrier_eV": 0.64, "hole_barrier_eV": 0.01, "interface_energy_J_per_m2": 0.55, "rough_electron_barriers_at_the_semiconductors_upper_and_lower_faces_from_the_field_in_its_middle_eV": [0.72, 0.55], "k_mesh": [4, 4, 1], "largest_force_eV_per_angstrom": 0.106, "relaxation_settled": true, "thickest_mixed_layer_angstrom": 3.6, "contact_atoms": 53, "contact_atoms_over_3.6_angstrom_from_the_semiconductors": 34, "structure_from_the_learned_potential": {"lattice_angstrom": [[-8.027, -4.013, 0.0], [4.013, -8.027, 0.0], [0.35, -0.996, 37.768]], "species": ["Rh", "Rh", "Rh", "Rh", "Se", "Se", "Se", "Se", "Se", "Se", "Se", "Se", "Rh", "Ge", "Ge", "Ge", "Ge", "Ge", "Ge", "Ge", "Ge", "Ge", "Ge", "Ge", "Ge", "Ge", "Ge", "Ge", "Ge", "Ge", "Ge", "Ge", "Ge", "Ge", "Ge", "Ge", "Ge", "Ge", "Ge", "Ge", "Ge", "Ge", "Ge", "Ge", "Ge", "Ge", "Ge", "Ge", "Ge", "Ge", "Ge", "Ge", "Ge", "Ge", "Ge", "Ge", "Ge", "Ge", "Ge", "Ge", "Ge", "Ge", "Ge", "Ge", "Ge", "Ge", "Ge", "Ge", "Ge", "Ge", "Ge", "Ge", "Ge", "Ge", "Ge", "Ge", "Ge", "Ge", "Ge", "Ge", "Ge", "Ge", "Ge", "Ge", "Ge", "Ge", "Ge", "Ge", "Ge", "Ge", "Se", "Ge", "Ge", "Se", "Ge", "Se", "Se", "Se", "Se", "Se", "Se", "Ge", "Rh", "Rh", "Se", "Se", "Se", "Se", "Se", "Se", "Se", "Se", "Rh", "Rh", "Rh", "Rh", "Se", "Se", "Se", "Se", "Se", "Se", "Se", "Se", "Rh", "Rh", "Se", "Se", "Se", "Se", "Se", "Se", "Se", "Se"], "cartesian_positions_angstrom": [[-2.032, -6.714, -15.182], [2.076, -4.613, -15.184], [0.074, -0.607, -15.095], [-4.0, -2.601, -15.067], [-0.552, -4.703, -14.484], [-2.492, -10.581, -14.516], [-5.999, -6.149, -14.462], [0.081, -8.11, -14.434], [-2.794, -7.084, -12.819], [2.318, -5.173, -12.799], [-3.53, -3.382, -12.679], [-0.656, -0.465, -12.671], [1.05, -7.325, -12.237], [-0.78, -5.924, -11.897], [-3.99, -10.371, -11.5], [-4.052, -5.508, -11.423], [-0.166, -2.59, -11.44], [0.247, -9.448, -11.211], [-6.162, -5.99, -10.152], [-1.911, -9.94, -10.119], [2.006, -6.385, -10.061], [-2.14, -5.756, -9.85], [-1.89, -2.018, -9.738], [2.005, -4.117, -8.788], [-6.0, -3.972, -8.648], [-2.06, -7.955, -8.64], [2.069, -8.073, -8.346], [-2.008, -3.94, -8.314], [-4.069, -8.04, -7.209], [0.108, -4.023, -7.126], [-0.054, -8.017, -7.12], [-7.931, -3.984, -7.064], [-4.077, -4.007, -7.065], [0.007, -6.018, -5.683], [0.04, -2.013, -5.686], [-4.001, -9.994, -5.684], [-4.04, -6.054, -5.704], [-4.042, -1.987, -5.672], [-2.007, -2.007, -4.257], [2.007, -6.02, -4.257], [-6.02, -6.02, -4.257], [-2.007, -10.033, -4.257], [-2.007, -6.02, -4.257], [2.007, -8.027, -2.838], [2.007, -4.013, -2.838], [-6.02, -4.013, -2.838], [-2.007, -8.027, -2.838], [-2.007, -4.013, -2.838], [0.0, -4.013, -1.419], [0.0, 0.0, -1.419], [-4.013, -8.027, -1.419], [-4.013, -4.013, -1.419], [0.0, -8.027, -1.419], [0.0, -2.007, 0.0], [-4.013, -10.033, 0.0], [-4.013, -6.02, 0.0], [-4.013, -2.007, 0.0], [0.0, -6.02, 0.0], [2.007, -6.02, 1.419], [-6.02, -6.02, 1.419], [-2.007, -10.033, 1.419], [-2.007, -6.02, 1.419], [-2.007, -2.007, 1.419], [2.007, -4.013, 2.838], [-6.02, -4.013, 2.838], [-2.007, -8.027, 2.838], [-2.007, -4.013, 2.838], [2.007, -8.027, 2.838], [4.013, -8.027, 4.257], [-4.013, -8.027, 4.257], [-4.013, -4.013, 4.257], [0.0, -8.027, 4.257], [0.0, -4.013, 4.257], [-3.924, -10.062, 5.714], [-4.06, -6.04, 5.655], [-4.053, -1.97, 5.663], [-0.034, -6.041, 5.667], [0.06, -1.973, 5.74], [2.017, -6.048, 7.003], [-2.045, -2.021, 7.034], [-2.088, -6.069, 7.071], [-5.946, -5.948, 7.245], [-1.935, -10.037, 7.265], [-2.537, -4.019, 8.348], [1.886, -4.098, 8.44], [1.866, -8.03, 8.459], [-2.357, -7.993, 8.648], [-5.194, -3.957, 8.756], [-0.377, -4.128, 9.546], [-0.199, -7.776, 9.857], [3.804, -7.999, 9.957], [-4.436, -8.561, 10.228], [0.091, -2.166, 10.969], [-0.239, -5.805, 11.215], [-5.316, -3.3, 11.438], [-5.492, -6.519, 11.405], [0.47, -9.475, 11.458], [-3.655, -4.482, 12.989], [-2.729, -7.933, 12.988], [2.591, -6.58, 13.009], [-0.749, -2.213, 13.257], [-2.921, -10.44, 13.584], [1.301, -8.724, 13.814], [-4.76, -6.615, 13.817], [-0.791, -7.353, 14.406], [1.927, -4.745, 14.419], [-6.84, -5.379, 14.491], [-4.048, -2.69, 14.569], [-3.753, -6.208, 16.062], [2.23, -8.21, 16.059], [-1.194, -3.751, 16.179], [-3.205, -9.779, 16.164], [0.292, -1.689, 16.775], [-1.674, -7.673, 16.706], [2.265, -5.685, 16.72], [-3.696, -3.682, 16.793], [-0.22, -5.654, 17.35], [-6.235, -3.654, 17.35], [-5.673, -7.163, 17.437], [0.358, -9.165, 17.466], [-3.311, -4.599, 19.071], [2.684, -6.597, 19.0], [-0.614, -2.057, 19.058], [-2.616, -8.036, 18.998], [-4.713, -6.676, 19.684], [1.337, -8.678, 19.709], [-0.757, -7.303, 20.349], [-6.774, -5.305, 20.372], [1.938, -4.745, 20.33], [-4.035, -2.733, 20.425], [-3.779, -6.218, 21.992], [2.339, -8.157, 21.956], [-1.128, -3.677, 22.202], [-3.126, -9.74, 21.964]]}, "structure_relaxed_in_r2scan": {"lattice_angstrom": [[-8.027, -4.013, 0.0], [4.013, -8.027, 0.0], [0.347, -0.984, 37.769]], "species": ["Rh", "Rh", "Rh", "Rh", "Se", "Se", "Se", "Se", "Se", "Se", "Se", "Se", "Rh", "Ge", "Ge", "Ge", "Ge", "Ge", "Ge", "Ge", "Ge", "Ge", "Ge", "Ge", "Ge", "Ge", "Ge", "Ge", "Ge", "Ge", "Ge", "Ge", "Ge", "Ge", "Ge", "Ge", "Ge", "Ge", "Ge", "Ge", "Ge", "Ge", "Ge", "Ge", "Ge", "Ge", "Ge", "Ge", "Ge", "Ge", "Ge", "Ge", "Ge", "Ge", "Ge", "Ge", "Ge", "Ge", "Ge", "Ge", "Ge", "Ge", "Ge", "Ge", "Ge", "Ge", "Ge", "Ge", "Ge", "Ge", "Ge", "Ge", "Ge", "Ge", "Ge", "Ge", "Ge", "Ge", "Ge", "Ge", "Ge", "Ge", "Ge", "Ge", "Ge", "Ge", "Ge", "Ge", "Ge", "Ge", "Se", "Ge", "Ge", "Se", "Ge", "Se", "Se", "Se", "Se", "Se", "Se", "Ge", "Rh", "Rh", "Se", "Se", "Se", "Se", "Se", "Se", "Se", "Se", "Rh", "Rh", "Rh", "Rh", "Se", "Se", "Se", "Se", "Se", "Se", "Se", "Se", "Rh", "Rh", "Se", "Se", "Se", "Se", "Se", "Se", "Se", "Se"], "cartesian_positions_angstrom": [[-2.011, -6.69, -15.166], [2.101, -4.631, -15.163], [0.102, -0.593, -15.071], [-3.97, -2.622, -15.068], [-0.513, -4.669, -14.503], [-2.453, -10.589, -14.512], [-6.005, -6.161, -14.43], [0.122, -8.099, -14.419], [-2.809, -7.043, -12.82], [2.336, -5.145, -12.763], [-3.471, -3.386, -12.687], [-0.645, -0.461, -12.653], [1.049, -7.33, -12.206], [-0.822, -6.069, -11.744], [-4.018, -10.378, -11.436], [-4.092, -5.476, -11.42], [-0.153, -2.632, -11.46], [0.255, -9.443, -11.201], [-6.201, -5.988, -10.133], [-1.894, -9.934, -10.113], [1.982, -6.373, -10.03], [-2.227, -5.776, -9.784], [-1.879, -2.027, -9.758], [2.001, -4.114, -8.77], [-6.007, -3.971, -8.638], [-2.078, -7.978, -8.598], [2.076, -8.092, -8.35], [-2.015, -3.925, -8.295], [-4.086, -8.044, -7.181], [0.102, -4.019, -7.116], [-0.042, -8.022, -7.118], [-7.934, -3.987, -7.057], [-4.09, -4.0, -7.056], [0.006, -6.018, -5.685], [0.039, -2.012, -5.681], [-4.0, -10.006, -5.678], [-4.044, -6.046, -5.7], [-4.043, -1.986, -5.668], [-2.007, -2.007, -4.257], [2.007, -6.02, -4.257], [-6.02, -6.02, -4.257], [-2.007, -10.033, -4.257], [-2.007, -6.02, -4.257], [2.007, -8.027, -2.838], [2.007, -4.013, -2.838], [-6.02, -4.013, -2.838], [-2.007, -8.027, -2.838], [-2.007, -4.013, -2.838], [0.0, -4.013, -1.419], [0.0, 0.0, -1.419], [-4.013, -8.027, -1.419], [-4.013, -4.013, -1.419], [0.0, -8.027, -1.419], [0.0, -2.007, 0.0], [-4.013, -10.033, 0.0], [-4.013, -6.02, 0.0], [-4.013, -2.007, 0.0], [0.0, -6.02, 0.0], [2.007, -6.02, 1.419], [-6.02, -6.02, 1.419], [-2.007, -10.033, 1.419], [-2.007, -6.02, 1.419], [-2.007, -2.007, 1.419], [2.007, -4.013, 2.838], [-6.02, -4.013, 2.838], [-2.007, -8.027, 2.838], [-2.007, -4.013, 2.838], [2.007, -8.027, 2.838], [4.013, -8.027, 4.257], [-4.013, -8.027, 4.257], [-4.013, -4.013, 4.257], [0.0, -8.027, 4.257], [0.0, -4.013, 4.257], [-3.921, -10.063, 5.708], [-4.046, -6.043, 5.653], [-4.052, -1.968, 5.651], [-0.034, -6.04, 5.657], [0.072, -1.968, 5.731], [2.013, -6.042, 6.99], [-2.029, -2.014, 7.007], [-2.062, -6.069, 7.065], [-5.933, -5.94, 7.24], [-1.928, -10.059, 7.251], [-2.531, -4.009, 8.323], [1.872, -4.088, 8.427], [1.851, -8.033, 8.426], [-2.364, -8.008, 8.617], [-5.15, -3.964, 8.744], [-0.394, -4.114, 9.539], [-0.204, -7.783, 9.814], [3.766, -7.964, 9.959], [-4.441, -8.559, 10.2], [0.084, -2.135, 10.943], [-0.269, -5.822, 11.191], [-5.34, -3.303, 11.376], [-5.516, -6.548, 11.393], [0.464, -9.487, 11.431], [-3.678, -4.507, 12.98], [-2.757, -7.959, 12.99], [2.57, -6.591, 12.989], [-0.756, -2.212, 13.248], [-2.929, -10.491, 13.602], [1.296, -8.722, 13.791], [-4.774, -6.639, 13.806], [-0.804, -7.362, 14.407], [1.894, -4.757, 14.418], [-6.84, -5.385, 14.489], [-4.074, -2.71, 14.551], [-3.755, -6.235, 16.052], [2.229, -8.221, 16.035], [-1.178, -3.744, 16.166], [-3.2, -9.765, 16.176], [0.293, -1.7, 16.775], [-1.68, -7.677, 16.7], [2.253, -5.676, 16.71], [-3.685, -3.694, 16.764], [-0.228, -5.656, 17.339], [-6.234, -3.665, 17.345], [-5.658, -7.17, 17.45], [0.378, -9.15, 17.465], [-3.303, -4.595, 19.051], [2.696, -6.585, 18.98], [-0.611, -2.039, 19.059], [-2.601, -8.024, 19.011], [-4.681, -6.674, 19.707], [1.361, -8.662, 19.707], [-0.729, -7.283, 20.346], [-6.748, -5.304, 20.377], [1.958, -4.745, 20.347], [-4.012, -2.736, 20.421], [-3.755, -6.213, 22.01], [2.356, -8.137, 21.972], [-1.107, -3.638, 22.184], [-3.085, -9.708, 21.986]]}}], "notes_on_the_results": {"notes": ["at hole barriers under 0.02 eV the Fermi level is inside r²SCAN's own valence band, whose holes may hold the barrier up", "in 2 of its 4 cells the two crystals have mixed, so the interface isn't abrupt: the barrier there is that of the mixed layer found, and not of the contact's own crystal and face, and the interface energy includes the heat of that reaction, as far as this thin cell and short search let it go", "the search could add or remove atoms at the chemical potentials given, as if from a reservoir, and the interface energy includes what that gained; had the two crystals been their only source, with pure elements left over, the same cells would give 0.71 J/m², or less if those elements reacted in turn"]}, "run_times": ["structure search with the learned potential PET-MAD, 7 runs (128 to 182 atoms): 555 to 934 s each on 16 vCPUs (AMD EPYC).", "r²SCAN relaxation in our DFT code, 2 runs (179 to 182 atoms): 305 to 696 s each on 60 vCPUs (AMD EPYC, Intel Xeon).", "r²SCAN single point in our DFT code (182 atoms): 567 s on 60 vCPUs (Intel Xeon).", "r²SCAN relaxation in our DFT code, 2 runs (134 to 166 atoms): 133 to 345 s each on 16 vCPUs (AMD EPYC, Intel Xeon).", "r²SCAN single point in our DFT code, 3 runs (134 to 179 atoms): 115 to 281 s each on 60 vCPUs (AMD EPYC, Intel Xeon)."]}